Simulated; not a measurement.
{"formula": "Ni2Ir2Cu", "space_group": "P-1", "property": "magnetic ground state among collinear orders", "method": {"name": "r²SCAN", "program": "dft", "known_error": "On metals of V to Ni other than oxides and halides in our tests, it told rightly whether a magnet has a net moment or is an antiferromagnet in 82 of 96, made strong magnets' net moments 14% too large on average, and gave moments to 13 of 22 that have no magnetic order. Its competing phases and elements may have used any of our builds. Put on one zero, their energies agreed within 0.13 meV per atom in nine of ten, but about one magnetic run in fifty ended in another state."}, "notes": ["The moments are spins alone, and a site's is that within a sphere whose radius is about 0.4 of its atom's shortest bond.", "A label such as Ni1 counts that element's sites, in the structure's order.", "The values with spin–orbit coupling rest on a further run, with no atom moved and the spins started along c. All the others leave it out.", "Plain r²SCAN's moments in the antiferromagnetic metals that we tested were about right where the measured ones are large, but 1 to 2 μB too high where those are about 2 μB or less. Plain r²SCAN also gives moments, small or large, to many metals that have no magnetic order."], "caution": "Some of these results are doubtful; see the notes after them.", "structure": {"cell": {"a": 4.484, "b": 4.526, "c": 6.761, "alpha": 109.16, "beta": 102.36, "gamma": 99}, "sites": [["Ni", "2i", 0.2444, 0.2025, 0.1548], ["Ni", "2i", 0.2528, 0.8081, 0.3554], ["Ir", "2i", 0.2481, 0.604, 0.95], ["Ir", "2i", 0.2497, 0.0008, 0.7481], ["Cu", "2i", 0.2546, 0.403, 0.5446]], "relaxed_in": "r²SCAN", "starting_structure": "a calculated one from the Alexandria database"}, "values": {"magnetic_order": "antiferromagnetic", "kind_of_order_is_decided_in_this_method": false, "net_moment_μB_per_formula_unit": 0.0, "site_moments_μB": {"Ni1": [0.19, -0.19], "Ni2": [0.39, -0.39], "Ir2": [0.2, -0.2]}, "with_spin_orbit": {"sizes_of_spin_moments_μB": {"Ni": {"from": 0.1, "to": 0.23}, "Ir": {"from": 0.01, "to": 0.11}}}, "without_it_on_the_same_k_points": {"sizes_of_spin_moments_μB": {"Ni": {"from": 0.19, "to": 0.39}, "Ir": {"from": 0.01, "to": 0.2}}}, "list_of_orders": [{"order": "the ground state's order (spins opposed in none of the Ir2–Ni1 pairs at 2.56 Å, half at 2.61 Å, none of the Ir2–Ir2 pairs at 3.62 Å, all at 3.66 Å and none of the Ir2–Ni2 pairs at 3.74 Å)", "energy_meV_per_magnetic_atom": -1.2}, {"order": "spins opposed in none of the Ir2–Ir2 pairs at 3.62 Å, all at 3.66 Å and all of the Ir2–Ni2 pairs at 3.74 Å (0.4 μB on only half of the Ni)", "energy_meV_per_magnetic_atom": -0.5}, {"order": "parallel spins", "energy_meV_per_magnetic_atom": 0}]}, "ground_state": {"method": "r²SCAN", "program": "dft", "energy_above_hull_meV_per_atom": 58}, "notes_on_the_results": {"notes": ["By their coarse meshes of k-points, the list's energies can be several meV off.", "The magnetic order is undecided, since the lowest states are too close to rank with confidence. One of them has a net moment of 1.2 μB per formula unit, and the values are for another. Spins are parallel out to 3.61 Å, and opposed in all of the Ir2–Ir2 pairs at 3.66 Å and in none of the Ir2–Ni2 pairs at 3.75 Å. That leaves out the Ni atoms with smaller moments. DFT often gives a metal weak moments that the real one lacks, so this one's may not be real.", "This is the lowest state found from 43 collinear starts. The list's distances and energies, per magnetic atom, are from rougher runs with fewer k-points, on the structure relaxed from parallel spins. With the two compared states relaxed and with the full k-points, this state lies 1.4 meV per magnetic atom below parallel spins. The list leaves out further states, from +0.4 up. The atoms that count as magnetic here are half of the Ni and half of the Ir."]}}